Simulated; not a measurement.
{"formula": "Rb3CaCu2F9", "space_group": "C2", "property": "electric field gradients and quadrupole couplings", "method": {"name": "r²SCAN+U (U = 3 eV on Cu)", "program": "dft", "known_error": "In our tests on 74 crystals, none a known magnet or with a U, 83 quadrupole couplings lay typically 10% from the measured ones, but small ones can be far off, and in four salts with nearly degenerate d orbitals Fe's Mössbauer splittings were mostly 1.6 to 3 times too large."}, "notes": ["The gradients are for atoms at rest. Vzz is the tensor's principal value of largest size. A coupling is the size of eQVzz/h, for the isotope's tabulated quadrupole moment Q (Stone, IAEA, INDC(NDS)-0833, 2021). A site's number counts its element's sites in the structure's order.", "The gradients are those of the magnetic state, whose order, uneven filling of the orbitals or slight distortion can give a site a gradient or an asymmetry that the structure's symmetry forbids. Where it makes a site's atoms differ, the largest is given. An NQR line leaves out the hyperfine field of that order, which would split it.", "The remaining notes are on the crystal's structure and ground state.", "In our tests on five chlorides and bromides, the gap in r²SCAN with a U was up to 1.5 eV too narrow. We have tested no fluoride, whose gap may be several eV too narrow.", "r²SCAN+U can choose the wrong magnetic order, or give one to a crystal that really has none.", "With a U, an order of the d orbitals can distort a crystal far more than it really does."], "caution": "Some of these results are doubtful; see the notes after them.", "structure": {"cell": {"a": 10.213, "b": 6.044, "c": 7.341, "beta": 91.92}, "sites": [["Rb", "2a", 0, 0, 0], ["Rb", "4c", 0.1682, 0.5146, 0.6754], ["Ca", "2b", 0, 0.0228, 0.5], ["Cu", "4c", 0.1616, 0.5087, 0.1629], ["F", "2a", 0, 0.4919, 0], ["F", "4c", 0.0804, 0.7668, 0.3278], ["F", "4c", 0.0874, 0.2852, 0.3166], ["F", "4c", 0.1803, 0.0123, 0.6782], ["F", "4c", 0.2387, 0.7194, 0.0084]], "relaxed_in": "r²SCAN+U (U = 3 eV on Cu)", "starting_structure": "a calculated one from the Alexandria database"}, "values": {"sites": {"Rb1": {"Vzz_1e21_V_per_m2": 1.41, "asymmetry": 0.25, "isotope": "87Rb", "quadrupole_coupling_size_MHz": 4.55, "highest_NQR_line_MHz": 2.3}, "Rb2": {"Vzz_1e21_V_per_m2": 1.39, "asymmetry": 0.31, "isotope": "87Rb", "quadrupole_coupling_size_MHz": 4.47, "highest_NQR_line_MHz": 2.27}, "Ca": {"Vzz_1e21_V_per_m2": -0.42, "asymmetry": 0.88, "isotope": "43Ca", "quadrupole_coupling_size_MHz": 0.41, "highest_NQR_line_MHz": 0.081}, "Cu": {"Vzz_1e21_V_per_m2": -24.0, "asymmetry": 0.58, "Vzz_axis": "at 89° to its shortest bond (to F)", "isotope": "63Cu", "quadrupole_coupling_size_MHz": 128, "highest_NQR_line_MHz": 67.3}, "F1": {"Vzz_1e21_V_per_m2": 12.6, "asymmetry": 0.0}, "F2": {"Vzz_1e21_V_per_m2": 3.22, "asymmetry": 0.03}, "F3": {"Vzz_1e21_V_per_m2": 8.33, "asymmetry": 0.07}, "F4": {"Vzz_1e21_V_per_m2": 7.34, "asymmetry": 0.06}, "F5": {"Vzz_1e21_V_per_m2": 10.8, "asymmetry": 0.05}}}, "ground_state": {"method": "r²SCAN+U", "program": "dft", "energy_above_hull_meV_per_atom": 15, "magnetic_order": "antiferromagnetic"}, "notes_on_the_results": {"notes": ["By Löwdin's projections, Cu's d orbitals hold 9.15 electrons, and dxy + dx²−y² − (dxz + dyz)/2 − dz² is −0.74, with z along the axis of Vzz. These counts move charge from anions to cations, so they compare only between sites with like neighbours, and to about 0.03 electron. A positive imbalance makes Vzz more positive, but uneven p orbitals, which aren't counted, often outweigh it.", "Where the asymmetry is near 1, Vzz's sign and axis say little.", "The remaining notes are on the crystal's structure and ground state.", "The crystal's relaxation began in space group P-3m1 with 15 atoms in the primitive cell, and didn't keep that symmetry.", "The electrons with a U may settle in several states, and this is the lowest that a search found in this cell."]}, "run_times": {"this_property": ["r²SCAN+U single point with electric field gradients (30 atoms, 90 k-points, spin-polarised): 2.2 min on 16 vCPUs (Intel Xeon).", "r²SCAN+U single point (30 atoms, 90 k-points, spin-polarised): 2.9 min on 16 vCPUs (Intel Xeon).", "Together these used 83 vCPU-minutes."]}}